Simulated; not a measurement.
{"formula": "CaWON2", "space_group": "Pmc2_1", "property": "electronic permittivity and Born charges", "method": {"name": "HSE06 perturbation theory, with the ions held, on the structure from r²SCAN", "program": "dft", "known_error": "In our tests of HSE06 on 19 crystals without moments, the electronic permittivity was typically 2% from the measured one, and at worst 35% too low."}, "notes": ["The indices and the reflectance, at normal incidence, hold well below the gap and above the vibrations, and the polarisability is by Clausius and Mossotti's relation. A single permittivity is a mean over directions, and the single index and the reflectance follow from the mean electronic permittivity. The principal indices are listed lowest first, and the birefringence is their spread.", "Tensors have x along a and y in the plane of a and b, and a Born tensor is that of the atom at its site's listed position, with a row for each direction of the field. An element's sites are numbered in the structure's order.", "The values leave out spin–orbit coupling.", "The remaining notes are on the crystal's structure and ground state.", "The gap in r²SCAN is typically 20 to 30% too narrow, by our tests."], "caution": "Some of these results are doubtful; see the notes after them.", "values": {"electronic_permittivity": 6.67, "refractive_index": 2.58, "principal_refractive_indices": [2.33, 2.434, 2.944], "birefringence": 0.615, "reflectance_below_the_gap": 0.195, "electronic_polarisability_Å3_per_formula_unit": 10.0, "electronic_permittivity_tensor": [[8.67, 0, 0], [0, 5.43, 0], [0, 0, 5.92]], "born_charges_e": [{"site": "Ca", "mean": 2.58, "tensor": [[2.14, 0, 0], [0, 2.99, 0.14], [0, 0.27, 2.61]]}, {"site": "W", "mean": 7.34, "tensor": [[10.83, 0, 0], [0, 5.09, -1.46], [0, -0.29, 6.1]]}, {"site": "O", "mean": -2.87, "tensor": [[-2.79, 0, 0], [0, -3.17, 1.57], [0, 1.35, -2.65]]}, {"site": "N1", "mean": -4.21, "tensor": [[-8.33, 0, 0], [0, -2.03, 0.06], [0, -0.04, -2.26]]}, {"site": "N2", "mean": -2.85, "tensor": [[-1.86, 0, 0], [0, -2.88, 1.47], [0, 2.04, -3.81]]}]}, "structure": {"cell": {"a": 3.626, "b": 6.101, "c": 5.801}, "sites": [["Ca", "2a", 0, 0.1614, 0], ["W", "2b", 0.5, 0.3154, 0.4797], ["O", "2b", 0.5, 0.1027, 0.7203], ["N", "2a", 0, 0.2299, 0.4074], ["N", "2b", 0.5, 0.431, 0.1347]], "relaxed_in": "r²SCAN", "starting_structure": "a calculated one from the Open Quantum Materials Database"}, "ground_state": {"method": "r²SCAN", "program": "dft", "energy_above_hull_meV_per_atom": 0, "magnetic_order": "none"}, "notes_on_the_results": {"notes": ["The structure's stability wasn't tested in HSE06. In r²SCAN a vibration at Γ is imaginary, at 53i cm⁻¹."]}, "run_times": {"this_property": ["HSE06 single point (10 atoms, 45 k-points): 11 s on 16 vCPUs (Intel Xeon).", "HSE06 DFPT permittivity and Born charges with their ground state (10 atoms, 45 k-points, further k-points of its own for the field's response): 25 s on 16 vCPUs (AMD EPYC).", "Together these used 9.6 vCPU-minutes."]}}